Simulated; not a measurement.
{"material": "amorphous SiO₂/largely crystalline HfO₂ with an oxide layer of 75% Pa and 25% Eu", "family": "dipole layers between amorphous silica and largely crystalline hafnia", "design": {"dopant": "Pa", "codopant": "Eu", "share": 25}, "added_cations_1e14_per_cm2": {"Eu": 1.81, "Pa": 5.44}, "method": "Learned potentials made this structure. NEP89 quenched the two films, and PET-MAD relaxed them, and then, with every mass set to 25 u, melted the middle of the stack at 5000 K, held it at 3200 K for 4.5 ps, cooled it to 1400 K in 9 ps and then to 100 K, and relaxed it. r²SCAN in VASP at 420 eV (PAW, Γ point, dipole correction) then relaxed it for up to 12 steps, towards 0.12 eV/Å. Atoms tagged 0 stayed where the potentials put them, and those tagged 2 moved as one body. A threshold shift is the vacuum step of a blank, which is the same stack with a layer of HfO₂, less this stack's. The learned potential is poor for open 4f shells, so it melted Y in place of Eu, and only the DFT relaxation tells the two apart. There Eu is trivalent, with its 4f electrons held in the core, so their levels are left out of the gap. Our DFT code has no PAW file of Eu, Gd or Yb with 4f in the core, so VASP calculated these cells. The undoped ones are our DFT code's.", "check_against_measurements": "This method missed its check: for six elements, differences between mean shifts were 0.32 V off, where 0.25 was allowed and predicting no change gives 0.44. That supports a large change's direction, and not its size. The other quantities are unchecked. No measured shift was compared for Eu. No measured shift was compared for Pa.", "limits": "There is no silicon channel, gate metal or fixed charge, and the layer was put at the interface by hand. The potentials have no explicit long-range electrostatics. PET-MAD's energies favour large dipoles more than r²SCAN's do, so it probably exaggerates differences between layers. The slab's free faces can set its gap. The melt's height is fixed by an assumed volume for each oxide, which the added thickness mostly repeats.", "note": "This is one small glass. Its step scatters from glass to glass by 0.6 to 1.2 V, depending on the layer, so only the mean of many is a prediction. A state's shares are of its weight inside VASP's PAW spheres, and another division would give other shares.", "zero_of_the_shifts": "The blank only adds HfO₂ to HfO₂, which should shift nothing, yet its vacuum step lies 0.26 ± 0.05 V from that of the stack with no layer, for an unknown cause. So the zero of these shifts is unsure by about that much, and those from the blank were mostly more negative than the measured ones.", "threshold_shift_of_all_cells_V": {"mean": -0.34, "standard_error": 0.055, "cells": 128, "mean_from_the_stack_with_no_layer": -0.075}, "r2SCAN": {"vacuum_step_hafnia_less_silica_eV": -1.268, "slab_gap_eV": 2.631, "highest_filled_state_shares": {"O": 0.9, "Si": 0.0, "Hf": 0.03, "Pa": 0.07, "Eu": 0.0}, "lowest_empty_state_shares": {"O": 0.02, "Si": 0.0, "Hf": 0.0, "Pa": 0.98, "Eu": 0.0}, "threshold_shift_V": -0.523, "largest_force_left_eV_per_angstrom": 0.142, "dopants": {"Eu": {"effective_coordination_number": 4.97, "oxygen_bond_angstrom": 2.276, "share_of_its_oxygens_on_Si": 0.45, "share_of_its_oxygens_on_Hf": 0.55}, "Pa": {"effective_coordination_number": 5.41, "oxygen_bond_angstrom": 2.186, "share_of_its_oxygens_on_Si": 0.27, "share_of_its_oxygens_on_Hf": 0.58}}, "Si_O_Si_bridges": 43, "oxygens_on_one_Si": 10, "O_O_bonds": 0}, "structure_from_the_learned_potentials": {"cell_angstrom": [10.5, 10.5, 30.0], "elements": "O O Si O Si O Si O O O O Si O Si O O Si O O O O O O Si O O O O Si O O O Si Si Si O O Si O O Si O Si O O Si Si O O Si O Si Si O Si Si O O O O O O O O O O O Si O O Si Si Hf O O Hf O Hf Hf O O O O O O Hf O Hf O O O O O Hf Hf O Hf Hf O O Hf Hf O O Hf Hf Hf O O Hf O Hf O O O O O O Hf Hf O O O Hf O Hf O O O O O O O O O O O O Hf O O O Hf Hf O Pa O Pa O O O Pa Eu O O Pa O O O O O O O O O Pa O Eu O Pa", "tags": "11100011000100101010111111001111011110100100110001010000101110011011010122222211221222221121222212211121121121211122221212121121112111112112112111111111111111111111111111", "positions_angstrom": [[7.014, 2.876, 10.602], [2.965, 5.274, 10.038], [0.808, 6.264, 10.908], [10.055, 2.446, 9.107], [4.059, 4.326, 6.157], [10.076, 6.903, 7.949], [3.43, 8.915, 13.411], [6.307, 6.291, 19.135], [9.13, 8.247, 6.07], [6.52, 6.773, 7.912], [8.006, 0.011, 6.002], [4.974, 9.444, 10.892], [5.602, 4.932, 6.091], [1.937, 6.441, 5.849], [1.326, 7.461, 9.904], [5.473, 0.71, 6.739], [8.364, 6.558, 11.016], [7.048, 4.171, 8.144], [7.278, 6.573, 12.24], [9.766, 10.467, 7.855], [9.01, 0.34, 10.299], [5.458, 8.161, 9.973], [4.575, 0.16, 9.932], [3.552, 1.385, 9.607], [5.698, 5.215, 10.233], [9.882, 6.859, 11.54], [3.003, 5.303, 5.311], [2.064, 6.485, 7.474], [9.287, 0.328, 11.899], [7.314, 4.022, 12.912], [1.826, 3.245, 8.98], [4.165, 7.715, 14.192], [3.913, 1.186, 6.583], [6.513, 5.419, 13.12], [6.93, 4.308, 9.791], [6.069, 9.896, 11.973], [1.795, 5.99, 12.167], [9.46, 9.825, 6.365], [8.267, 5.133, 10.275], [7.665, 1.368, 8.197], [1.809, 9.397, 6.106], [8.016, 7.748, 9.964], [6.841, 5.403, 7.088], [6.835, 9.361, 8.115], [9.063, 9.402, 12.593], [0.502, 3.504, 9.826], [6.793, 7.977, 8.971], [0.389, 10.054, 5.581], [3.007, 0.001, 5.874], [5.711, 0.251, 13.351], [3.948, 2.685, 5.865], [3.23, 4.037, 9.114], [1.074, 7.456, 8.31], [0.328, 6.162, 5.544], [9.141, 1.09, 8.871], [9.542, 6.713, 6.422], [8.399, 1.574, 12.492], [3.537, 4.511, 7.638], [4.224, 2.866, 9.716], [5.853, 1.811, 12.877], [0.276, 5.085, 9.926], [3.166, 1.264, 8.029], [1.465, 8.93, 7.669], [0.598, 3.085, 11.391], [3.77, 8.686, 11.744], [2.218, 7.992, 5.344], [0.358, 0.609, 12.208], [7.14, 2.558, 12.201], [8.254, 5.712, 6.309], [2.413, 1.211, 10.755], [6.946, 0.243, 7.245], [1.424, 1.766, 11.925], [9.888, 8.796, 24.252], [2.884, 2.298, 22.683], [8.133, 4.702, 24.678], [8.136, 0.888, 23.163], [9.882, 2.301, 22.68], [4.635, 0.888, 23.166], [6.554, 2.451, 17.032], [6.618, 1.29, 18.876], [2.884, 7.546, 22.666], [1.136, 9.94, 24.684], [8.129, 1.137, 21.029], [8.139, 9.945, 24.684], [9.886, 5.019, 22.864], [6.386, 8.797, 24.256], [6.384, 10.273, 22.874], [1.137, 6.134, 23.146], [1.837, 8.83, 13.573], [8.333, 3.684, 20.54], [4.632, 9.944, 24.689], [1.14, 6.478, 21.16], [9.891, 7.547, 22.664], [2.886, 3.552, 24.264], [6.385, 3.555, 24.26], [8.134, 2.259, 24.636], [2.772, 2.449, 20.508], [9.884, 3.553, 24.262], [9.887, 10.273, 22.868], [6.664, 10.344, 14.552], [2.885, 7.208, 20.449], [3.228, 2.426, 16.689], [4.637, 2.257, 24.64], [6.683, 9.424, 19.994], [6.133, 7.659, 20.571], [1.136, 0.887, 23.162], [10.05, 2.408, 20.588], [1.116, 3.526, 20.138], [1.136, 7.498, 24.622], [4.82, 4.982, 18.817], [1.136, 4.696, 24.68], [8.126, 5.196, 19.082], [4.144, 10.364, 13.676], [1.191, 1.171, 21.092], [6.386, 5.02, 22.858], [8.139, 7.504, 24.618], [6.381, 2.299, 22.679], [2.888, 5.017, 22.866], [10.0, 7.416, 20.511], [8.136, 6.137, 23.144], [6.63, 3.758, 18.699], [4.637, 4.701, 24.68], [7.814, 6.042, 17.238], [2.885, 8.795, 24.254], [1.571, 7.736, 18.934], [8.3, 10.363, 19.208], [1.131, 2.254, 24.637], [4.624, 6.295, 21.078], [7.892, 9.314, 17.574], [4.682, 1.099, 20.962], [6.388, 7.55, 22.666], [9.966, 6.021, 19.075], [3.103, 1.679, 18.682], [9.253, 3.895, 17.688], [9.66, 9.22, 20.012], [4.705, 3.904, 17.115], [4.639, 7.503, 24.618], [4.268, 8.586, 19.936], [6.515, 2.525, 20.511], [2.886, 10.271, 22.87], [2.892, 5.495, 19.293], [9.81, 1.355, 18.879], [4.636, 6.136, 23.145], [8.17, 9.809, 15.734], [6.546, 5.945, 14.66], [10.339, 2.301, 16.889], [10.256, 3.486, 15.058], [4.347, 5.823, 15.331], [4.922, 1.289, 16.72], [2.168, 6.035, 15.217], [8.253, 1.297, 16.531], [10.313, 8.178, 13.969], [4.195, 6.387, 11.203], [8.512, 7.861, 14.898], [7.292, 3.683, 15.698], [1.362, 5.966, 17.741], [2.053, 2.412, 13.239], [1.555, 1.391, 16.235], [4.101, 6.458, 17.23], [10.414, 6.536, 16.417], [3.292, 3.764, 14.993], [1.632, 3.86, 17.215], [10.102, 9.843, 15.234], [4.892, 5.293, 12.963], [4.627, 3.572, 20.305], [1.422, 4.391, 13.965], [8.12, 6.604, 20.888], [4.76, 0.051, 19.061], [10.166, 5.765, 13.918], [8.671, 5.328, 15.619]]}, "structure_after_r2SCAN": {"cell_angstrom": [10.5, 10.5, 30.0], "elements": "O O Si O Si O Si O O O O Si O Si O O Si O O O O O O Si O O O O Si O O O Si Si Si O O Si O O Si O Si O O Si Si O O Si O Si Si O Si Si O O O O O O O O O O O Si O O Si Si Hf O O Hf O Hf Hf O O O O O O Hf O Hf O O O O O Hf Hf O Hf Hf O O Hf Hf O O Hf Hf Hf O O Hf O Hf O O O O O O Hf Hf O O O Hf O Hf O O O O O O O O O O O O Hf O O O Hf Hf O Pa O Pa O O O Pa Eu O O Pa O O O O O O O O O Pa O Eu O Pa", "tags": "11100011000100101010111111001111011110100100110001010000101110011011010122222211221222221121222212211121121121211122221212121121112111112112112111111111111111111111111111", "positions_angstrom": [[7.07, 2.904, 10.636], [3.028, 5.31, 10.063], [0.828, 6.261, 10.874], [10.055, 2.446, 9.107], [4.059, 4.326, 6.157], [10.076, 6.903, 7.949], [3.643, 9.006, 13.499], [6.606, 6.712, 19.335], [9.13, 8.247, 6.07], [6.52, 6.773, 7.912], [8.006, 0.011, 6.002], [5.088, 9.527, 10.945], [5.602, 4.932, 6.091], [1.937, 6.441, 5.849], [1.348, 7.477, 9.902], [5.473, 0.71, 6.739], [8.408, 6.567, 10.98], [7.048, 4.171, 8.144], [7.322, 6.601, 12.205], [9.766, 10.467, 7.855], [9.075, 0.355, 10.316], [5.515, 8.212, 10.032], [4.664, 0.219, 9.963], [3.609, 1.414, 9.603], [5.744, 5.229, 10.245], [9.916, 6.829, 11.52], [3.003, 5.303, 5.311], [2.064, 6.485, 7.474], [9.402, 0.382, 11.905], [7.485, 4.066, 12.958], [1.87, 3.247, 9.004], [4.435, 7.778, 14.183], [3.913, 1.186, 6.583], [6.705, 5.466, 13.199], [6.964, 4.312, 9.789], [6.205, 9.961, 12.029], [1.8, 5.97, 12.153], [9.46, 9.825, 6.365], [8.307, 5.136, 10.247], [7.665, 1.368, 8.197], [1.809, 9.397, 6.106], [8.051, 7.75, 9.926], [6.841, 5.403, 7.088], [6.835, 9.361, 8.115], [9.206, 9.456, 12.628], [0.52, 3.503, 9.805], [6.793, 7.977, 8.971], [0.389, 10.054, 5.581], [3.007, 0.001, 5.874], [5.919, 0.32, 13.432], [3.948, 2.685, 5.865], [3.266, 4.067, 9.128], [1.074, 7.456, 8.31], [0.328, 6.162, 5.544], [9.141, 1.09, 8.871], [9.542, 6.713, 6.422], [8.537, 1.639, 12.496], [3.537, 4.511, 7.638], [4.284, 2.896, 9.682], [6.004, 1.879, 12.947], [0.321, 5.091, 9.869], [3.166, 1.264, 8.029], [1.465, 8.93, 7.669], [0.62, 3.112, 11.376], [3.879, 8.815, 11.827], [2.218, 7.992, 5.344], [0.477, 0.668, 12.238], [7.269, 2.617, 12.23], [8.254, 5.712, 6.309], [2.507, 1.282, 10.796], [6.946, 0.243, 7.245], [1.513, 1.86, 11.947], [10.291, 9.319, 24.467], [3.287, 2.822, 22.898], [8.536, 5.226, 24.894], [8.539, 1.412, 23.379], [10.285, 2.824, 22.896], [5.038, 1.412, 23.382], [6.867, 2.842, 17.262], [7.018, 1.758, 19.102], [3.287, 8.07, 22.882], [1.539, 10.464, 24.899], [8.528, 1.618, 21.246], [8.542, 10.468, 24.9], [10.289, 5.543, 23.079], [6.789, 9.321, 24.471], [6.787, 10.797, 23.09], [1.54, 6.658, 23.362], [2.065, 8.951, 13.767], [8.697, 4.15, 20.714], [5.035, 10.468, 24.905], [1.521, 6.95, 21.388], [10.294, 8.07, 22.879], [3.289, 4.075, 24.48], [6.788, 4.079, 24.475], [8.536, 2.782, 24.851], [3.125, 2.989, 20.742], [10.287, 4.076, 24.478], [10.29, 10.797, 23.084], [6.914, 10.49, 14.637], [3.287, 7.647, 20.696], [3.513, 2.775, 16.93], [5.04, 2.78, 24.855], [7.066, 9.875, 20.242], [6.524, 8.091, 20.784], [1.539, 1.411, 23.378], [10.408, 2.874, 20.822], [1.453, 4.028, 20.366], [1.539, 8.022, 24.838], [5.167, 5.395, 18.907], [1.539, 5.22, 24.896], [8.47, 5.656, 19.27], [4.369, 10.432, 13.815], [1.585, 1.683, 21.306], [6.789, 5.544, 23.074], [8.542, 8.028, 24.833], [6.784, 2.823, 22.895], [3.29, 5.54, 23.082], [10.388, 7.884, 20.723], [8.539, 6.661, 23.36], [6.978, 4.212, 18.868], [5.04, 5.224, 24.896], [8.133, 6.49, 17.438], [3.288, 9.319, 24.47], [1.919, 8.107, 19.188], [8.65, 10.806, 19.446], [1.534, 2.777, 24.852], [5.022, 6.797, 21.343], [8.244, 9.755, 17.798], [5.099, 1.632, 21.198], [6.791, 8.073, 22.881], [10.3, 6.488, 19.294], [3.456, 2.185, 18.946], [9.629, 4.372, 17.872], [10.042, 9.682, 20.211], [5.084, 4.246, 17.212], [5.042, 8.027, 24.833], [4.658, 8.977, 20.086], [6.874, 2.999, 20.73], [3.289, 10.795, 23.086], [3.31, 5.939, 19.567], [10.127, 1.844, 19.087], [5.039, 6.659, 23.361], [8.414, 10.162, 15.919], [6.816, 6.05, 14.709], [10.605, 2.689, 17.104], [10.556, 3.857, 15.256], [4.558, 5.91, 15.37], [5.248, 1.646, 17.001], [2.458, 6.183, 14.957], [8.565, 1.647, 16.692], [10.487, 8.442, 14.074], [4.302, 6.425, 11.295], [8.77, 8.142, 15.195], [7.679, 4.017, 15.941], [1.695, 6.312, 18.053], [2.145, 2.592, 13.232], [1.847, 1.727, 16.557], [4.13, 6.622, 17.264], [10.882, 6.825, 16.595], [3.5, 3.936, 15.139], [1.982, 4.193, 17.466], [10.266, 10.179, 15.221], [5.077, 5.306, 13.103], [5.008, 4.063, 20.452], [1.594, 4.578, 13.982], [8.485, 7.09, 21.073], [5.109, 0.502, 19.275], [10.294, 6.149, 14.081], [8.938, 5.736, 15.81]]}, "run_times": ["melt and quench of 2 cells with the learned potential PET-MAD, 64 runs (170 atoms): 2,748 to 5,863 s each on 4 vCPUs (AMD EPYC, Intel Xeon).", "r²SCAN relaxation in VASP, 128 runs (170 atoms): 1,240 to 6,112 s each on 16 vCPUs (AMD EPYC, Intel Xeon).", "HSE06 single point in VASP, 4 runs (170 atoms): 1,778 to 3,280 s each on 16 vCPUs (AMD EPYC)."]}